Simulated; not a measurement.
{"formula": "Nb2CoIrSn2", "space_group": "Pm", "property": "orbital make-up of the electronic states", "method": {"name": "r²SCAN, with Löwdin's projections of the states", "program": "our DFT code", "known_error": "In our tests on 61 crystals, our DFT code and VASP agreed within 0.05 eV on a centre and 1 point on a share nine times in ten, but another choice of orbitals often changes a share by 10 to 60% of itself, and typically moves a centre by 0.1 eV, or by 0.3 for an early metal's d and 0.7 for a metal's p."}, "notes": ["Our DFT code projects the states on free atoms' orbitals, made orthogonal by Löwdin's method, and our own script averages over energy, so counts and shares are approximate.", "A shell's centre is the mean energy of the middle 80% of its filled states, over all its element's atoms, and its marks are the means around their 10% and 90% points. Its count includes its share of the bonds, so a formally empty shell has one too.", "Energies are from the valence-band top, and states are counted down to −12 eV, or −17 for Nb 4d, Sn 5s and Sn 5p. A shell may have gaps between its marks, so its centre is a mean and needn't be a level. Weight in a distant band can pull a mark far out, and the centre too.", "The shares of the highest filled and the lowest empty state are means over any states that are degenerate with them. Those within 0.3 eV can differ, since a flatter band nearby can outweigh that state.", "The rest of the states lies in shells that aren't named, such as most elements' outer s, or in no orbital, as between the atoms. Most metals' empty p shells aren't projected on, so their neighbours' counts and shares take in part of that weight.", "These states are calculated without spin–orbit coupling, which would split Ir 5d and Sn 5p.", "The remaining notes are on the crystal's structure and ground state.", "r²SCAN puts the magnetic metals Cr, Fe and Co too low in energy beside many of their compounds, so one that has been made can seem unstable, most of all where that element is among its competing phases.", "In an intermetallic compound, boride, carbide or silicide of a transition metal, the gap in r²SCAN can be too wide as well as too narrow."], "structure": {"cell": {"a": 7.45, "b": 4.292, "c": 14.236, "beta": 99.85}, "sites": [["Nb", "1a", 0, 0, 0], ["Nb", "1a", 0.2431, 0, 0.7512], ["Nb", "1a", 0.4915, 0, 0.5023], ["Nb", "1a", 0.7454, 0, 0.2426], ["Nb", "1b", 0.0027, 0.5, 0.503], ["Nb", "1b", 0.2442, 0.5, 0.243], ["Nb", "1b", 0.499, 0.5, 0.0032], ["Nb", "1b", 0.7554, 0.5, 0.7545], ["Co", "1a", 0.1848, 0, 0.5648], ["Co", "1a", 0.6858, 0, 0.0622], ["Co", "1a", 0.939, 0, 0.8156], ["Co", "1b", 0.1853, 0.5, 0.0608], ["Ir", "1a", 0.4317, 0, 0.3089], ["Ir", "1b", 0.4359, 0.5, 0.815], ["Ir", "1b", 0.6857, 0.5, 0.5658], ["Ir", "1b", 0.9347, 0.5, 0.3092], ["Sn", "1a", 0.1228, 0, 0.3807], ["Sn", "1a", 0.3697, 0, 0.1172], ["Sn", "1a", 0.6352, 0, 0.8799], ["Sn", "1a", 0.8835, 0, 0.6308], ["Sn", "1b", 0.1163, 0.5, 0.8782], ["Sn", "1b", 0.3624, 0.5, 0.6245], ["Sn", "1b", 0.6225, 0.5, 0.3754], ["Sn", "1b", 0.8713, 0.5, 0.1167]], "relaxed_in": "r²SCAN", "starting_structure": "a calculated one from the Open Quantum Materials Database"}, "values": {"filled_shells": {"Nb 4d": {"electrons_per_atom": 4.2, "centre_eV": -2.0, "lower_mark_eV": -5.0, "upper_mark_eV": -0.4}, "Co 3d": {"electrons_per_atom": 7.9, "centre_eV": -1.46, "lower_mark_eV": -2.7, "upper_mark_eV": -0.5}, "Ir 5d": {"electrons_per_atom": 8.0, "centre_eV": -2.98, "lower_mark_eV": -4.5, "upper_mark_eV": -1.3}, "Sn 5s": {"electrons_per_atom": 1.3, "centre_eV": -7.77, "lower_mark_eV": -8.9, "upper_mark_eV": -3.7}, "Sn 5p": {"electrons_per_atom": 2.9, "centre_eV": -2.75, "lower_mark_eV": -4.9, "upper_mark_eV": -0.5}}, "shares_within_0.3_eV_of_the_valence_band_top_percent": {"Nb 4d": 34, "Co 3d": 28, "Sn 5p": 21, "Ir 5d": 11, "the rest": 5}, "shares_within_0.3_eV_of_the_conduction_band_bottom_percent": {"Nb 4d": 63, "Co 3d": 21, "Sn 5p": 9, "Ir 5d": 5, "the rest": 2}, "shares_of_the_highest_filled_state_percent": {"Nb 4d": 39, "Co 3d": 36, "Ir 5d": 10, "Sn 5p": 10, "the rest": 5}, "shares_of_the_lowest_empty_state_percent": {"Nb 4d": 99, "the rest": 1}}, "ground_state": {"method": "r²SCAN", "program": "our DFT code", "energy_above_hull_meV_per_atom": 20, "magnetic_order": "none"}, "run_times": {"this_property": ["Our DFT code, r²SCAN single point with density of states (24 atoms, 84 k-points, 416-point k-mesh for the density of states): 4.2 min on 16 vCPUs (AMD EPYC)."]}}